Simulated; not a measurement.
{"formula": "C20H16F8I4O4", "space_group": "P-1", "property": "spin–orbit splittings at the band edges", "method": {"name": "r²SCAN with spin–orbit coupling", "program": "dft", "known_error": "In our tests on 11 semiconductors with no atom heavier than tellurium, r²SCAN's split-off energies were typically 5% under the measured ones (in Carrier and Wei, arXiv:cond-mat/0403409), while its gaps are usually too narrow, and its spin splittings have had only one test against measurement (Sakano et al., arXiv:1205.3005)."}, "notes": ["The bands, and so the gap, were made self-consistent with spin–orbit coupling, with no atom moved.", "The crystal has an inversion, which with time reversal keeps every level twofold, so no band's spins are split.", "Coordinates of k are in the reciprocal axes of the conventional cell.", "The remaining notes are on the crystal's structure and ground state.", "In a crystal of molecules, the gap in r²SCAN+rVV10 was typically 35 to 45% narrower than by G₀W₀ in our tests."], "values": {"r²SCAN_gap_without_the_coupling_eV": 3.8, "r²SCAN_gap_with_the_coupling_eV": 3.77, "valence_top_at": "zone-boundary point k = (0, 0, 0.5)", "conduction_bottom_at": "zone-boundary point k = (0, 0, 0.5)", "valence_spin_splitting_meV": 0, "valence_spin_splitting_coefficient_α_eV_Å": 0, "conduction_spin_splitting_meV": 0, "conduction_spin_splitting_coefficient_α_eV_Å": 0}, "structure": {"cell": {"a": 7.275, "b": 8.366, "c": 12.063, "alpha": 94.16, "beta": 104.38, "gamma": 112.35}, "sites": [["C", "2i", 0.029, 0.0947, 0.1051], ["C", "2i", 0.068, 0.0874, 0.9122], ["C", "2i", 0.097, 0.1814, 0.0195], ["C", "2i", 0.1305, 0.3287, 0.4911], ["C", "2i", 0.2173, 0.4539, 0.4148], ["C", "2i", 0.3513, 0.1771, 0.5389], ["C", "2i", 0.3748, 0.8225, 0.9674], ["C", "2i", 0.4099, 0.9111, 0.0775], ["C", "2i", 0.4151, 0.7575, 0.4196], ["C", "2i", 0.4651, 0.91, 0.8882], ["H", "2i", 0.0207, 0.2007, 0.4368], ["H", "2i", 0.0457, 0.3781, 0.5374], ["H", "2i", 0.0896, 0.4471, 0.3407], ["H", "2i", 0.2803, 0.0586, 0.574], ["H", "2i", 0.2965, 0.1424, 0.4436], ["H", "2i", 0.3269, 0.4196, 0.3812], ["H", "2i", 0.3559, 0.7044, 0.3261], ["H", "2i", 0.3714, 0.8672, 0.4343], ["O", "2i", 0.2915, 0.31, 0.5775], ["O", "2i", 0.3206, 0.6276, 0.4821], ["I", "2i", 0.165, 0.2113, 0.7802], ["I", "2i", 0.4114, 0.7765, 0.723], ["F", "2i", 0.0563, 0.1921, 0.2056], ["F", "2i", 0.1895, 0.3563, 0.0424], ["F", "2i", 0.2499, 0.6517, 0.9386], ["F", "2i", 0.3188, 0.8198, 0.1498]], "relaxed_in": "r²SCAN+rVV10", "starting_structure": "a measured one from the Crystallography Open Database"}, "ground_state": {"method": "r²SCAN+rVV10", "program": "dft", "energy_above_hull_meV_per_atom": 377, "magnetic_order": "none"}, "notes_on_the_results": {"notes": ["Without the coupling, neither edge is a threefold level that lies clear of the other bands, so no split-off energy is given.", "The remaining notes are on the crystal's structure and ground state.", "Its volume ends 7% smaller than in the measured structure from which it began. The calculation leaves out thermal and zero-point expansion."]}, "run_times": {"this_property": ["r²SCAN single point, 2 runs (52 atoms): 18 s (18 k-points) and 36 s (75 k-points) on 16 vCPUs (Intel Xeon).", "r²SCAN single point with band energies, 3 runs (52 atoms, 18 k-points): from 31 s (bands at 15 k-points) to 38 s (bands at 96 k-points) on 16 vCPUs (Intel Xeon), summing to 1.7 min.", "r²SCAN+SOC single point with band energies (52 atoms, 18 k-points, with a search for the band edges over many further k-points): 22 s on 16 vCPUs (AMD EPYC).", "Together these used 47 vCPU-minutes."]}}